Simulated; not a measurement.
{"formula": "Na2CaMg(PO4)2", "space_group": "P2_1/c", "property": "electric field gradients and quadrupole couplings", "method": {"name": "r²SCAN", "program": "dft", "known_error": "In our tests on 74 crystals, 83 quadrupole couplings of various elements lay typically 10% from the measured ones, and within 25% four times in five, though small ones can be far off."}, "notes": ["The gradients are for atoms at rest. Vzz is the tensor's principal value of largest size. A coupling is the size of eQVzz/h, for the isotope's tabulated quadrupole moment Q (Stone, IAEA, INDC(NDS)-0833, 2021). A site's number counts its element's sites in the structure's order.", "The remaining notes are on the crystal's structure and ground state.", "The gap in r²SCAN is typically 20 to 30% too narrow, by our tests."], "caution": "Some of these results are doubtful; see the notes after them.", "values": {"sites": {"Na1": {"Vzz_1e21_V_per_m2": -1.68, "asymmetry": 0.41, "Vzz_axis": "towards a neighbouring O", "isotope": "23Na", "quadrupole_coupling_size_MHz": 4.23, "highest_NQR_line_MHz": 2.17}, "Na2": {"Vzz_1e21_V_per_m2": -0.8, "asymmetry": 0.91, "Vzz_axis": "towards a neighbouring O", "isotope": "23Na", "quadrupole_coupling_size_MHz": 2.02, "highest_NQR_line_MHz": 1.14}, "Ca": {"Vzz_1e21_V_per_m2": -1.91, "asymmetry": 0.53, "isotope": "43Ca", "quadrupole_coupling_size_MHz": 1.88, "highest_NQR_line_MHz": 0.392}, "Mg": {"Vzz_1e21_V_per_m2": -0.78, "asymmetry": 0.22, "isotope": "25Mg", "quadrupole_coupling_size_MHz": 3.75, "highest_NQR_line_MHz": 1.12}, "P1": {"Vzz_1e21_V_per_m2": -1.33, "asymmetry": 0.35}, "P2": {"Vzz_1e21_V_per_m2": -1.43, "asymmetry": 0.69}, "O1": {"Vzz_1e21_V_per_m2": 8.66, "asymmetry": 0.1, "isotope": "17O", "quadrupole_coupling_size_MHz": 5.36, "highest_NQR_line_MHz": 1.61}, "O2": {"Vzz_1e21_V_per_m2": 7.96, "asymmetry": 0.09, "isotope": "17O", "quadrupole_coupling_size_MHz": 4.93, "highest_NQR_line_MHz": 1.48}, "O3": {"Vzz_1e21_V_per_m2": 8.61, "asymmetry": 0.05, "isotope": "17O", "quadrupole_coupling_size_MHz": 5.33, "highest_NQR_line_MHz": 1.6}, "O4": {"Vzz_1e21_V_per_m2": 8.59, "asymmetry": 0.13, "isotope": "17O", "quadrupole_coupling_size_MHz": 5.32, "highest_NQR_line_MHz": 1.59}, "O5": {"Vzz_1e21_V_per_m2": 8.55, "asymmetry": 0.14, "isotope": "17O", "quadrupole_coupling_size_MHz": 5.29, "highest_NQR_line_MHz": 1.58}, "O6": {"Vzz_1e21_V_per_m2": 8.57, "asymmetry": 0.15, "isotope": "17O", "quadrupole_coupling_size_MHz": 5.31, "highest_NQR_line_MHz": 1.58}, "O7": {"Vzz_1e21_V_per_m2": 7.97, "asymmetry": 0.25, "isotope": "17O", "quadrupole_coupling_size_MHz": 4.94, "highest_NQR_line_MHz": 1.46}, "O8": {"Vzz_1e21_V_per_m2": 8.45, "asymmetry": 0.15, "isotope": "17O", "quadrupole_coupling_size_MHz": 5.23, "highest_NQR_line_MHz": 1.56}}}, "structure": {"cell": {"a": 9.085, "b": 5.184, "c": 13.395, "beta": 91.21}, "sites": [["Na", "4e", 0.0785, 0.2174, 0.387], ["Na", "4e", 0.4124, 0.219, 0.0861], ["Ca", "4e", 0.2784, 0.6843, 0.2512], ["Mg", "4e", 0.2441, 0.7392, 0.996], ["P", "4e", 0.0884, 0.2236, 0.1254], ["P", "4e", 0.4221, 0.2287, 0.3646], ["O", "4e", 0.0768, 0.6851, 0.399], ["O", "4e", 0.1084, 0.1529, 0.7281], ["O", "4e", 0.1561, 0.0952, 0.5478], ["O", "4e", 0.1677, 0.543, 0.6197], ["O", "4e", 0.3259, 0.5121, 0.8792], ["O", "4e", 0.3546, 0.0381, 0.9195], ["O", "4e", 0.4352, 0.203, 0.7544], ["O", "4e", 0.4223, 0.6791, 0.0904]], "relaxed_in": "r²SCAN", "starting_structure": "a measured one from the Crystallography Open Database"}, "ground_state": {"method": "r²SCAN", "program": "dft", "energy_above_hull_meV_per_atom": 0, "magnetic_order": "none"}, "notes_on_the_results": {"notes": ["Where the asymmetry is near 1, Vzz's sign and axis say little."]}, "run_times": {"this_property": ["r²SCAN single point with electric field gradients (56 atoms, 60 k-points): 22 s on 16 vCPUs (AMD EPYC)."]}}